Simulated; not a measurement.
{"formula": "Th4Pt3Au", "space_group": "Imm2", "property": "relaxed structure and formation energy", "method": {"name": "r²SCAN", "program": "our DFT code", "known_error": "On alloys and other crystals with few anions or none in our tests, it missed measured formation enthalpies by 0.05 eV per atom and volumes by 1.5% on average. Its competing phases and elements may have used any of our builds. Put on one zero, their energies agreed within 0.13 meV per atom in nine of ten, but about one magnetic run in fifty ended in another state."}, "notes": ["A learned potential took the relaxation's first steps, and DFT finished it. No distortion of lower symmetry was looked for, except any that an order of spins or orbitals brings, so the crystal may be unstable against one.", "The values with spin–orbit coupling rest on a further run, with no atom moved. All the others leave it out. In our tests on ThN and ThTe, the coupling raised the formation energy by 0.01 eV per atom in our DFT code, but by 0.06 and 0.03 in VASP.", "The hull is built from a list of measured and predicted phases of these elements, in the same method. Most of those were relaxed by a learned potential and then loosely by DFT, which in a few left the potential's cell as it was.", "In our tests the cohesive energies of 22 transition metals missed by 0.4 eV per atom on average, and a compound carries its elements' errors in proportion.", "In our tests the cohesive energies of Th to Cm missed by up to 1 eV per atom.", "The states at the Fermi level are averaged over about 0.1 eV.", "A label such as Th1 counts that element's sites, in the structure's order.", "The formation energy is relative to fcc Th, fcc Pt and fcc Au.", "Our list of phases has no other structure of this formula, so none was compared.", "Thorium has no stable isotope, so this crystal is radioactive."], "structure": {"cell": {"a": 3.983, "b": 8.979, "c": 11.267}, "sites": [["Th", "2a", 0, 0, 0], ["Th", "2b", 0, 0.5, 0.0026], ["Th", "4d", 0, 0.2601, 0.2734], ["Pt", "2a", 0, 0, 0.7308], ["Pt", "4d", 0, 0.25, 0.538], ["Au", "2b", 0, 0.5, 0.7257]], "relaxed_in": "r²SCAN", "before_relaxation": {"source": "a guess, made by putting other elements into another crystal's structure, and relaxing or resizing it with learned potentials", "space_group": "Imm2", "cell": {"a": 4.059, "b": 8.684, "c": 11.259}, "sites": [["Th", "2a", 0, 0, 0], ["Th", "2b", 0, 0.5, 0.0023], ["Th", "4d", 0, 0.2611, 0.2767], ["Pt", "2a", 0, 0, 0.7328], ["Pt", "4d", 0, 0.2495, 0.5402], ["Au", "2b", 0, 0.5, 0.7264]]}}, "values": {"formation_energy_eV_per_atom": -1.148, "energy_above_hull_meV_per_atom": 0, "cohesive_energy_eV_per_atom": 6.68, "band_gap_eV": 0.0, "states_at_fermi_level_per_eV_per_atom": 0.64, "unenhanced_sommerfeld_coefficient_mJ_per_K2_per_mol_of_atoms": 1.52, "density_g_per_cm3": 14.1, "volume_Å3_per_atom": 25.18, "magnetic_order": "none", "formation_energy_with_spin_orbit_eV_per_atom": -1.166, "band_gap_with_spin_orbit_eV": 0.0, "states_at_fermi_level_with_spin_orbit_per_eV_per_atom": 0.63, "dimensions_of_bonding": 3, "is_polar": true, "nearest_neighbours_Å": {"Th–Pt": 2.97, "Pt–Au": 3.08}, "neighbours": {"Th1": "5 Pt at 3.03 Å, 2 Au at 3.23 Å and 8 Th (2 at 3.87, 4 at 3.89 and 2 at 3.98 Å)", "Th2": "6 Pt (4 at 3.03 and 2 at 3.25 Å), 1 Au at 3.12 Å and 8 Th (2 at 3.73, 2 at 3.98 and 4 at 4.01 Å)", "Th3": "5 Pt (2 at 2.97, 1 at 2.98 and 2 at 3.32 Å), 2 Au at 3.12 Å and 8 Th at 3.73 to 4.01 Å", "Pt1": "7 Th (4 at 2.97, 1 at 3.03 and 2 at 3.25 Å) and 2 Pt at 3.12 Å", "Pt2": "7 Th (1 at 2.98, 4 at 3.03 and 2 at 3.32 Å), 1 Au at 3.08 Å and 1 Pt at 3.12 Å", "Au": "2 Pt at 3.08 Å and 7 Th (5 at 3.12 and 2 at 3.23 Å)"}, "shortest_distances_of_other_pairs_Å": {"Au–Au": 3.98}, "lowest_mixture_of_other_formulas": [{"formula": "ThPt", "space_group": "Cmcm", "share_of_atoms": 0.75, "formation_energy_eV_per_atom": -1.308, "structure_is_from": "the Materials Project"}, {"formula": "ThAu", "space_group": "Pnma", "share_of_atoms": 0.25, "formation_energy_eV_per_atom": -0.666, "structure_is_by_analogy": true}], "energy_above_that_mixture_meV_per_atom": 0}, "notes_on_the_results": {"notes": ["The relaxed crystal is itself among the listed phases, one built by analogy with a form of Th₄Rh₃Au.", "No lower state came from starting with parallel or opposed spins."]}, "run_times": {"relaxation_and_ground_state": ["The learned potential PET-MAD, first guess at the structure, which DFT may not use (8 atoms): 10 s on 4 vCPUs (Intel Xeon).", "Our DFT code, r²SCAN single point, 11 runs (8 atoms): from 10 s (160 k-points, light settings) to 31 s (432 k-points) on 4 vCPUs (AMD EPYC), summing to 3.3 min.", "Our DFT code, r²SCAN single point, 2 runs (16 atoms, spin-polarised, light settings): 15 s (80 k-points) and 30 s (96 k-points) on 16 vCPUs (AMD EPYC).", "Our DFT code, r²SCAN relaxation, 2 runs (8 atoms): 14 s (288 k-points, 7 steps) and 17 s (432 k-points, 6 steps) on 16 vCPUs (AMD EPYC).", "Our DFT code, r²SCAN single point with band energies (8 atoms, 288 k-points, bands at 193 k-points): 14 s on 16 vCPUs (AMD EPYC).", "Our DFT code, r²SCAN single point with density of states (8 atoms, 135 k-points, 1,080-point k-mesh for the density of states): 11 s on 16 vCPUs (AMD EPYC).", "Our DFT code, r²SCAN+SOC single point with density of states (8 atoms, 135 k-points, 1,080-point k-mesh for the density of states): 40 s on 16 vCPUs (AMD EPYC).", "Together these used 51 vCPU-minutes."]}}